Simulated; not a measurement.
{"formula": "MgCo2V2O8", "space_group": "C2/m", "property": "relaxed structure and formation energy", "method": {"name": "r²SCAN+U (U = 2.3 eV on Co and 1 eV on V)", "program": "dft", "known_error": "On oxides and halides with a U in our tests, it missed measured formation enthalpies by 0.03 eV per atom and volumes by 1% on average. Its competing phases and elements may have used any of our builds. Put on one zero, their energies agreed within 0.13 meV per atom in nine of ten, but about one magnetic run in fifty ended in another state."}, "notes": ["A learned potential took the relaxation's first steps, and DFT finished it. No distortion of lower symmetry was looked for, except any that an order of spins or orbitals brings, so the crystal may be unstable against one.", "The hull is built from a list of measured and predicted phases of these elements, in the same method. Most of those were relaxed by a learned potential and then loosely by DFT, which in a few left the potential's cell as it was.", "The energies of the metals with a U, and of O₂, F₂ and Cl₂, each have a shift that is fitted to measured formation enthalpies.", "A label such as O1 counts that element's sites, in the structure's order.", "The formation energy is relative to hcp Mg, Co's fitted energy, V's fitted energy and O₂'s fitted energy.", "The relaxed crystal is itself among the listed phases, one from the Materials Project.", "Its gap is called direct or indirect in the zone of the magnetic cell, which is twice as large as the crystal's primitive cell and folds its bands.", "In our tests on oxides, the gap in r²SCAN with a U missed measured ones by 0.5 eV on average, and was about as often too wide as too narrow.", "r²SCAN+U can choose the wrong magnetic order, or give one to a crystal that really has none."], "caution": "Some of these results are doubtful; see the notes after them.", "values": {"formation_energy_eV_per_atom": -2.185, "energy_above_hull_meV_per_atom": 19, "band_gap_eV": 2.73, "gap_is_direct": false, "least_direct_gap_eV": 2.81, "density_g_per_cm3": 4.32, "volume_Å3_per_atom": 11.0, "magnetic_order": "antiferromagnetic", "kind_of_order_is_decided_in_this_method": true, "net_moment_μB_per_formula_unit": 0.0, "dimensions_of_bonding": 3, "is_polar": false, "nearest_neighbours_Å": {"V–O": 1.7, "Mg–O": 2.04, "Co–O": 2.06}, "neighbours": {"Mg": "6 O (2 at 2.04 and 4 at 2.11 Å) [MgO₆ octahedron, angles 82 to 98°]", "Co": "6 O (2 at 2.06 and 4 at 2.12 Å) [CoO₆ octahedron, angles 82 to 98°]", "V": "4 O (2 at 1.70, 1 at 1.71 and 1 at 1.81 Å) [VO₄ tetrahedron]", "O1": "1 V at 1.81 Å, 1 Mg at 2.04 Å and 2 Co at 2.06 Å", "O2": "1 V at 1.71 Å and 2 Co at 2.12 Å", "O3": "1 V at 1.70 Å, 1 Mg at 2.11 Å and 1 Co at 2.12 Å"}, "shortest_distances_of_other_pairs_Å": {"Co–Co": 2.98, "Mg–Co": 2.99, "Co–V": 3.39, "Mg–V": 3.39, "V–V": 3.42}, "lowest_mixture_of_other_formulas": [{"formula": "Co3V2O8", "space_group": "Cmce", "share_of_atoms": 0.5, "formation_energy_eV_per_atom": -1.917, "structure_is_from": "the Materials Project"}, {"formula": "Mg2CoV2O8", "space_group": "Cmce", "share_of_atoms": 0.5, "formation_energy_eV_per_atom": -2.491, "structure_is_from": "the Materials Project"}], "energy_above_that_mixture_meV_per_atom": 19}, "structure": {"cell": {"a": 9.871, "b": 5.962, "c": 5.778, "beta": 122.76}, "sites": [["Mg", "2a", 0, 0, 0], ["Co", "4f", 0.25, 0.25, 0.5], ["V", "4i", 0.3771, 0, 0.1237], ["O", "4i", 0.2453, 0, 0.2503], ["O", "4i", 0.2647, 0, 0.7725], ["O", "8j", 0.0044, 0.2675, 0.7639]], "relaxed_in": "r²SCAN+U (U = 2.3 eV on Co and 1 eV on V)", "before_relaxation": {"source": "a calculated one from the Materials Project", "space_group": "C2/m", "cell": {"a": 10.032, "b": 6.036, "c": 5.856, "beta": 123.26}, "sites": [["Mg", "2a", 0, 0, 0], ["Co", "4f", 0.25, 0.25, 0.5], ["V", "4i", 0.3767, 0, 0.1221], ["O", "4i", 0.2461, 0, 0.2513], ["O", "4i", 0.262, 0, 0.7658], ["O", "8j", 0.0031, 0.2667, 0.7641]]}}, "notes_on_the_results": {"notes": ["Through its 6 O, Mg shares edges with 4 Co, and corners with 6 V. Through its 6 O, Co shares edges with 2 Mg and 2 Co, and corners with 6 V. Through its 4 O, V shares corners with 3 Mg and 6 Co.", "Learned potentials relaxed some other structures of this formula and put them higher, and DFT didn't calculate them, so one may still be lower. The nearest are in space groups Imm2 and Pm, and are estimated to lie about 55 and 65 meV per atom higher.", "Occupations of the d shells' natural orbitals, out of 1 for each spin, with U = 2.3 eV on Co and 1 eV on V: Co, majority 1.00 × 2, 0.99 × 3 and minority 0.99 × 2, 0.13, 0.11, 0.04; V, 0.36, 0.35, 0.32, 0.31, 0.29 in both spins.", "The electrons with a U may settle in several states, and this is the lowest that a search found in this cell."]}, "run_times": {"relaxation_and_ground_state": ["r²SCAN+U single point, 17 runs: from 7 s (13 atoms, 48 k-points, light settings) to 26 s (26 atoms, 24 k-points, spin-polarised, light settings) on 4 vCPUs (AMD EPYC), summing to 5.3 min.", "r²SCAN+U single point, 6 runs (spin-polarised): from 13 s (13 atoms, 300 k-points) to 22 s (13 atoms, 294 k-points) on 16 vCPUs (AMD EPYC), summing to 1.8 min.", "r²SCAN+U search for the lowest filling of the orbitals, 2 runs (spin-polarised, light settings): 21 s (26 atoms, 12 k-points) and 1.8 min (13 atoms, 3×3×3 k-mesh) on 4 vCPUs (AMD EPYC).", "r²SCAN+U relaxation (13 atoms, 4×4×4 k-mesh, spin-polarised, 6 steps): 19 s on 16 vCPUs (AMD EPYC).", "r²SCAN+U single point with band energies, 3 runs (26 atoms, 150 k-points, spin-polarised): from 23 s (bands at 25 k-points) to 79 s (bands at 45 k-points) on 16 vCPUs (AMD EPYC), summing to 2.4 min.", "Together these used 1.7 vCPU-hours."]}}